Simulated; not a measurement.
{"formula": "LaP", "space_group": "Fm-3m", "property": "point defect", "of": {"defect": "Zr on La's site"}, "method": {"name": "r²SCAN+rVV10 supercell at one k-point, searched from several starting structures in PBEsol, corrected for its size, and set against HSE06's band edges", "program": "VASP 6.6.1, with our DFT code for the band edges and the permittivity, and pydefect 0.10.1 for the correction", "known_error": "Twenty donors' levels were 0.15 eV from measured ones on average, but the seven deeper than 0.1 eV were 0.4 off and the worst 1.4; formation energies were 0.5 eV off for Schottky and Frenkel pairs, nearly all in halides, and a like calculation of neutral oxygen vacancies was 0.8 eV off; those tests had no host whose gap r²SCAN closes."}, "caution": "The crystal's structure or ground state is in some doubt; see the notes after the results.", "structure": {"cell": {"a": 6.05}, "sites": [["La", "4a", 0, 0, 0], ["P", "4b", 0.5, 0.5, 0.5]], "relaxed_in": "r²SCAN+rVV10", "starting_structure": "a measured one from the Crystallography Open Database"}, "values": {"host_band_gap_eV": 0.13, "stable_charges": [1, 0], "transition_levels": [{"charges": "+1/0", "above_valence_band_eV": 0.12, "below_conduction_band_eV": 0.0, "kind": "shallow donor"}], "formation_energy_with_fermi_level_at_valence_band_top_eV": {"+1": 0.16, "0": 0.29}, "formation_energy_with_fermi_level_in_mid_gap_eV": 0.23, "growth_for_these_energies": {"favours_the_defect": "most", "chemical_potentials_from_elements_at_0_K_eV": {"Zr": -2.93, "La": -3.42}, "in_equilibrium_with": ["solid ZrP from the Materials Project"]}}, "ground_state": {"method": "r²SCAN+rVV10", "program": "our DFT code", "energy_above_hull_meV_per_atom": 0, "magnetic_order": "none"}, "notes_on_the_results": {"notes": ["Charges from +1 to −1 were calculated, in a supercell of 54 atoms whose images lie 12.8 Å apart. There, at one mean-value k-point, away from Γ, VASP relaxed seven defect structures with PBEsol, and then, with r²SCAN+rVV10, the best at each charge that the defect held. A relaxation stops, often at its first step in the second functional, once it is predicted to gain under 4 meV more in the first or 8 meV in the second, and that gain is counted. One that runs out of steps may have up to 50 meV left. The size correction (after Kumagai and Oba) uses a static permittivity of 58. Across a direct gap of only 0.32 eV that permittivity may be too large, and so the correction too small. It may also be unconverged.", "Aligned by the mean electrostatic potential, HSE06's valence-band top lies 0.11 eV below r²SCAN+rVV10's, and its conduction-band bottom 0.03 eV below r²SCAN+rVV10's, whose gap is 0.05 eV with the supercell's settings. Since its bands meet or nearly do, r²SCAN+rVV10's edges needn't be the same states as HSE06's, so whatever rests on them is rough. Unless it is said below, a deep level stays put while those edges move, so its depth changes by that edge's shift.", "The level (+1/0) is shallow: no deeper state of its electron was found by a search that began in PBEsol, and a hydrogen-like model with a calculated band mass of 0.16 free-electron masses binds it by under 0.01 eV.", "At a charge of +1, it has 6 P at 2.79 to 2.82 Å, where La had 6 P at 3.03 Å.", "Where Zr has a partly filled d or f shell, its levels are less sure, since r²SCAN misplaces such a shell. Much of the conduction-band bottom lies on La, whose 4f levels r²SCAN+rVV10 misplaces, so the defect's levels are less sure than usual. At a charge of −1 the extra electrons spread widely from each of the search's usual starting structures that settled in PBEsol, whose conduction band lies too low. So three distorted starting structures were relaxed again at a k-point where that band lies 0.23 eV higher. None gave a settled structure with those electrons localised in the gap. A DX centre isn't ruled out.", "Places off the site weren't searched at a charge of +1, and so small an ion may lie lower at one. With so narrow a gap in r²SCAN the bands are far from parabolic, so the band mass is rough, and so is a shallow level's depth. Only the nearest neighbours are listed, so longer bonds may be left out.", "The remaining notes are on the crystal's structure and ground state.", "The ground state's bands, in r²SCAN+rVV10, touch or overlap only slightly, and that functional can close a real gap."]}, "run_times": {"this_property": ["Our DFT code, r²SCAN single point, 2 runs (2 atoms): 4 s (6×6×6 k-mesh) and 7 s (16×16×16 k-mesh) on 4 vCPUs (AMD EPYC).", "Our DFT code, r²SCAN single point with band energies, 4 runs (2 atoms): from 4 s (9×9×9 k-mesh, bands at 3 k-points) to 6 s (9×9×9 k-mesh, bands at 132 k-points) on 4 vCPUs (AMD EPYC), summing to 20 s.", "Our DFT code, HSE06 single point with band energies, 4 runs (2 atoms, 7×7×7 k-mesh): from 13 s (bands at 2 k-points) to 34 s (bands at 6 k-points) on 16 vCPUs (AMD EPYC), summing to 84 s.", "Our DFT code, r²SCAN DFPT Γ-point phonons, permittivity and Born charges with their ground state (2 atoms, 9×9×9 k-mesh, 14×14×14 k-mesh for the density and further k-points of its own for the field's response): 19 s on 4 vCPUs (AMD EPYC).", "pydefect, finite-size charge corrections, 6 runs: 2 s each on 4 vCPUs, summing to 12 s.", "Its runs, timed or not, include those on the perfect crystal, and any on an element, but not those behind its hull of competing phases."]}}